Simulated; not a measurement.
{"formula": "Ti3Co2Ni", "space_group": "P4/mmm", "property": "magnetocrystalline anisotropy and orbital moments", "method": {"name": "r²SCAN with spin–orbit coupling, in the projected form, by second variation, summed by tetrahedra", "program": "dft", "known_error": "On 20 ferromagnetic metals in our tests, given their measured structures and orders, it had the measured easy direction for 16 and the anisotropy constant within a factor of two for 10, but another order can reverse its sign. r²SCAN has no unique form for spins that can tilt. On 60 random magnets with small cells, in the DFT code but with smearing, older PAW data and coarser k-meshes, the spin–orbit part in its multicollinear form, which we trust less, differed from the projected form's by a median of 21%, and had the other sign for 6. In the projected form, second variation came within 10% of self-consistent runs for 56 of the 58 of those that had both."}, "notes": ["The anisotropy is for 0 K, and includes the dipolar energy. We haven't tested the orbital moments against measurements.", "An element's sites are numbered as they come in the structure.", "The remaining notes are on the crystal's structure and ground state.", "r²SCAN puts the magnetic metals Cr, Fe and Co too low in energy beside many of their compounds, so one that has been made can seem unstable, most of all where that element is among its competing phases.", "r²SCAN can give a metal moments that are too large, or that the real one lacks, and can choose the wrong order."], "values": {"anisotropy_constant_MJ_per_m3": -0.1, "anisotropy_energy_meV_per_magnetic_atom": -0.025, "easy_plane_at_right_angles_to": "c", "direction_is_clear_of_the_k_point_error": true, "orbital_moments_μB": {"spins along c": {"Ti1": -0.011, "Ti2": -0.006, "Co": 0.044}, "spins along a": {"Ti1": -0.011, "Ti2": -0.005, "Co": 0.044}}}, "structure": {"cell": {"a": 2.994, "c": 8.933}, "sites": [["Ti", "1a", 0, 0, 0], ["Ti", "2g", 0, 0, 0.3326], ["Co", "2h", 0.5, 0.5, 0.1686], ["Ni", "1d", 0.5, 0.5, 0.5]], "relaxed_in": "r²SCAN", "starting_structure": "a calculated one from the Alexandria database"}, "ground_state": {"method": "r²SCAN", "program": "dft", "energy_above_hull_meV_per_atom": 31, "magnetic_order": "antiferromagnetic"}, "notes_on_the_results": {"notes": ["In the calculated order, spins are parallel out to 5.20 Å, and opposed in all of the Co–Co pairs at 5.92 Å and in none at 5.99 Å. The real crystal's pattern can be another.", "Spin–orbit coupling is added to the collinear state by second variation. In r²SCAN the spin moments within atomic spheres are Ti1 ±0.27, Ti2 ±0.16, Co ±1.44 μB.", "The spins lie in the plane at right angles to c. Along c they cost 0.0252 meV per magnetic atom more, so K = −0.101 MJ/m³, to within about 0.008 from the k-points and how they are summed.", "In meV per magnetic atom, the energy along a less that along c is made of −0.0080 from spin–orbit coupling in second variation with smearing, −0.0038 from removing the smearing and −0.0133 from the dipolar fields between the atoms (without a sample's shape). Half the change in each element's spin–orbit energy is Ti +0.0032, Co −0.0096, Ni −0.0017. That splits what two elements cause together equally between them, and would add up to the first part if second order were exact.", "Orbital moments are means over a site's atoms, projected on orthogonalised (Löwdin) atomic orbitals, in second variation, and positive where parallel to the atom's spin.", "The dipolar part is summed over the spin density of the run without spin–orbit coupling. It leaves out each atom's field on itself, taking an atom to be all the points that lie nearest to it.", "In its projected form, r²SCAN sees the spin density only along the direction that is being tested, so a tilt of the spins away from that direction has no exchange field.", "The finest k-mesh has 4,056 points. The directions' energies are summed on it by tetrahedra, which have no smearing but converge more slowly with the k-mesh. The density, the spin and orbital moments and the elements' shares have a Gaussian smearing of 0.1 eV. The PAW data and the cutoff, of 561 eV, are the defaults of the DFT code."]}, "run_times": {"this_property": ["r²SCAN single point (12 atoms, 507 k-points, spin-polarised): 57 s on 4 vCPUs (Intel Xeon).", "NumPy and SciPy, dipolar sum over the spin density: 9 s on 4 vCPUs (Intel Xeon).", "r²SCAN single point with force-theorem magnetic anisotropy, continued from the converged state (12 atoms, 507 k-points, 4,056-point k-mesh for the non-self-consistent bands, spin-polarised): 9.4 min on 4 vCPUs (Intel Xeon).", "Together these used 42 vCPU-minutes."]}}